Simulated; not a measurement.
{"formula": "Y2Co5B4", "space_group": "Fmmm", "property": "orbital make-up of the electronic states", "method": {"name": "r²SCAN, with Löwdin's projections of the states", "program": "our DFT code", "known_error": "In our tests on 61 crystals, our DFT code and VASP agreed within 0.05 eV on a centre and 1 point on a share nine times in ten, but another choice of orbitals often changes a share by 10 to 60% of itself, and typically moves a centre by 0.1 eV, or by 0.3 for an early metal's d and 0.7 for a metal's p."}, "notes": ["Our DFT code projects the states on free atoms' orbitals, made orthogonal by Löwdin's method, and our own script averages over energy, so counts and shares are approximate.", "A shell's centre is the mean energy of the middle 80% of its filled states, over all its element's atoms, and its marks are the means around their 10% and 90% points. Its count includes its share of the bonds, so a formally empty shell has one too.", "Energies are from the Fermi level, and states are counted down to −12 eV, or −17 for Y 4d and B 2p. A shell may have gaps between its marks, so its centre is a mean and needn't be a level. Weight in a distant band can pull a mark far out, and the centre too.", "Densities of states are of both spins, and are converged to about 5%, except beside narrow peaks and in dips. Those at the Fermi level are averaged over about 0.1 eV, so beside a steep edge they take in its tail.", "The rest of the states lies in shells that aren't named, such as most elements' outer s, or in no orbital, as between the atoms. Most metals' empty p shells aren't projected on, so their neighbours' counts and shares take in part of that weight.", "The d shell of Y is wide enough to take in part of the neighbours' states, so its weight in the filled states and at the Fermi level can be too high.", "The remaining notes are on the crystal's structure and ground state.", "r²SCAN puts the magnetic metals Cr, Fe and Co too low in energy beside many of their compounds, so one that has been made can seem unstable, most of all where that element is among its competing phases.", "r²SCAN can give a metal moments that are too large, or that the real one lacks, and can choose the wrong order."], "values": {"filled_shells": {"Y 4d": {"electrons_per_atom": 2.1, "centre_eV": -3.24, "lower_mark_eV": -7.9, "upper_mark_eV": -0.8}, "Co 3d": {"electrons_per_atom": 7.8, "centre_eV": -2.41, "lower_mark_eV": -4.7, "upper_mark_eV": -1.0}, "B 2p": {"electrons_per_atom": 2.6, "centre_eV": -3.98, "lower_mark_eV": -6.4, "upper_mark_eV": -1.6}}, "states_at_the_fermi_level_per_eV_per_atom": 0.29, "mean_states_per_eV_per_atom_in_ranges_from_the_fermi_level": {"−1.5 to 0 eV": 0.79, "−0.3 to 0 eV": 0.26, "0 to 0.3 eV": 0.36, "0 to 1.5 eV": 0.6}, "shares_at_the_fermi_level_percent": {"Co 3d": 56, "Y 4d": 23, "B 2p": 14, "the rest": 7}, "states_at_the_fermi_level_per_eV_per_atom_of_its_element": {"Y 4d": 0.36, "Co 3d": 0.36, "B 2p": 0.11}}, "structure": {"cell": {"a": 5.037, "b": 9.22, "c": 10.594}, "sites": [["Y", "8i", 0, 0, 0.3562], ["Co", "4a", 0, 0, 0], ["Co", "8e", 0.25, 0.25, 0], ["Co", "8f", 0.25, 0.25, 0.25], ["B", "16m", 0, 0.1593, 0.1302]], "relaxed_in": "r²SCAN", "starting_structure": "a calculated one, made by putting other elements into a structure from the Materials Project or the Crystallography Open Database and relaxing it with the learned potential PET-OMat"}, "ground_state": {"method": "r²SCAN", "program": "our DFT code", "energy_above_hull_meV_per_atom": 24, "magnetic_order": "ferromagnetic"}, "notes_on_the_results": {"notes": ["Within 1.5 eV of the Fermi level the density of states, per eV and atom and averaged over about 0.1 eV, is highest (1.55) at −1.30 eV. It stays above half of that from −2.93 to −0.73 eV, which reaches beyond those 1.5 eV. Within 1.5 eV of the Fermi level it is lowest (0.16) at −0.40 eV."]}, "run_times": {"this_property": ["Our DFT code, r²SCAN single point with density of states (11 atoms, 9×9×9 k-mesh, 16×16×16 k-mesh for the density of states, spin-polarised): 66 s on 16 vCPUs (AMD EPYC)."]}}